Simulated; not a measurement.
{"formula": "K4Ru(NO2)6", "space_group": "R-3", "property": "surface energy and band edges", "of": {"face": "(1 0 -1 4)", "termination": "O, with O at 0.30 Å, K (out of KN) at 0.59 Å, N (out of KN) at 0.78 Å, O at 1.24 Å and K at 1.78 Å beneath it as cut"}, "method": {"name": "r²SCAN on a slab, with HSE06 for the band edges that are marked so", "program": "dft", "known_error": "In our tests on ten faces, ionisation energies were on average 0.4 eV off in HSE06 and 0.8 in r²SCAN, and up to 1.1 and 1.7 too low (MgO), and seven faces' affinities 0.3 and 0.4 eV off on average, and up to 0.9 and 1.2; the surface energy is untested."}, "notes": ["The band edges are the crystal's own, and leave out the face's states in the gap.", "The cut isn't flat, but goes round some atoms.", "The cut breaks 19.1 K–O (2.81 to 3.10 Å) bonds per nm², for the two new faces together.", "The slab is bare and stoichiometric. A learned potential (PET-OMat) chose its cut and starting positions, from which r²SCAN relaxed it, with its middle held. A reconstruction may have been missed.", "The remaining notes are on the crystal's structure and ground state.", "The gap in r²SCAN is typically 20 to 30% too narrow, by our tests."], "values": {"surface_energy_J_per_m2": 0.23, "ionisation_energy_eV": 5.83, "electron_affinity_eV": 3.06, "ionisation_energy_hse06_eV": 6.65, "electron_affinity_hse06_eV": 2.6, "gap_at_face_eV": 2.35, "filled_surface_states_above_valence_top_eV": 0.42, "tensile_surface_stress_averaged_over_directions_N_per_m": 0.1, "outer_atoms_move_out_from_slab_middle_A": {"O": -0.06}}, "structure": {"cell": {"a": 7.41, "c": 22.289}, "sites": [["K", "6c", 0, 0, 0.1908], ["K", "6c", 0, 0, 0.38], ["Ru", "3a", 0, 0, 0], ["N", "18f", 0.0764, 0.5436, 0.6123], ["O", "18f", 0.0272, 0.7623, 0.7139], ["O", "18f", 0.0218, 0.7501, 0.9028]], "relaxed_in": "r²SCAN", "starting_structure": "a measured one from the Crystallography Open Database", "slab": {"atoms": 115, "thickness_A": 21.0, "surface_cell": {"a": 7.41, "b": 11.33, "gamma": 90.0}}}, "ground_state": {"method": "r²SCAN", "program": "dft", "energy_above_hull_meV_per_atom": 97, "magnetic_order": "none"}, "run_times": {"this_property": ["The learned potential PET-OMat, first guess at the structure, which DFT may not use (23 atoms): 9 s on 4 vCPUs (AMD EPYC).", "The learned potential PET-OMat, screening and relaxations of candidate slabs, 3 runs (at most 128 atoms): from 2.1 min (1 face) to 13 min (13 faces) on 16 vCPUs, summing to 17 min.", "r²SCAN relaxation in a fixed cell, 6 runs (cell with vacuum): from 16 s (46 atoms, 9 k-points, 7 steps) to 71 s (115 atoms, 6 k-points, 6 steps) on 16 vCPUs (AMD EPYC), summing to 3.1 min.", "r²SCAN single point, 8 runs (cell with vacuum): from 9 s (46 atoms, 4 k-points) to 40 s (115 atoms, 6 k-points) on 16 vCPUs, summing to 2.5 min.", "r²SCAN single point, 4 runs: from 10 s (23 atoms, 36 k-points) to 13 s (46 atoms, 4 k-points, cell with vacuum) on 4 vCPUs (AMD EPYC), summing to 43 s.", "r²SCAN single point with band energies, 3 runs (cell with vacuum): from 22 s (69 atoms, 9 k-points, bands at 8 k-points) to 95 s (115 atoms, 6 k-points, bands at 17 k-points) on 16 vCPUs (AMD EPYC), summing to 2.4 min.", "r²SCAN single point with band energies (23 atoms, 25 k-points, bands at 1 k-point): 5 s on 4 vCPUs (AMD EPYC).", "HSE06 single point with band energies (23 atoms, 25 k-points, bands at 2 k-points): 23 s on 16 vCPUs (Intel Xeon).", "HSE06 single point, 3 runs (4 k-points, cell with vacuum): from 21 s (46 atoms) to 77 s (69 atoms) on 16 vCPUs (AMD EPYC), summing to 2.4 min.", "Together these used 7.6 vCPU-hours.", "These runs were for 3 cuts of its faces together."]}}